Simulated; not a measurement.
{"formula": "MgSiP2", "space_group": "I-42d", "property": "the gap in a hybrid whose share of exact exchange follows the crystal's screening", "method": {"name": "a dielectric-dependent hybrid, starting from the crystal as relaxed in r²SCAN", "program": "dft", "run_in": "DD-r²SCANH", "in_general": "DD-r²SCANH is r²SCAN with a share 1/ε∞ of exact exchange at every range. Elements beyond Ni bring spin–orbit coupling, except beside some lanthanides. Zero-point motion, narrowing wide gaps by up to 1 eV, is omitted. Allowing for both, over 39 solids (Riemelmoser et al., 2026, Nat. Commun. 17, 8323) its mean error was 0.1 eV for gaps under 4.5 eV and 0.4 above. HSE06 rivals it only below 2 eV. The DFT code gives the permittivity and the levels, and our own scripts find the band edges among them.", "caveats": ["This hybrid has no fitted number, but its authors chose r²SCAN as its base by agreement with measured band gaps, and this crystal may have been among those compared."]}, "notes": ["The DFT code calculated the crystal as relaxed in r²SCAN, with no atom moved, in the dielectric-dependent hybrid DD-r²SCANH, which here is r²SCAN with 13.0% exact exchange at every range."], "structure": {"cell": {"a": 5.721, "c": 10.195}, "sites": [["Mg", "4a", 0, 0, 0], ["Si", "4b", 0, 0, 0.5], ["P", "8d", 0.2927, 0.25, 0.125]], "relaxed_in": "r²SCAN", "starting_structure": "a calculated one from the Open Quantum Materials Database"}, "values": {"band_gap_by_DD-r²SCANH_in_eV": 2.24, "excess_of_the_least_direct_gap_over_the_band_gap_by_DD-r²SCANH_in_eV": 0, "electronic_permittivity_by_r²SCAN": 7.72}, "notes_on_the_results": {"notes": ["That share is the inverse of the electronic permittivity, which by perturbation theory in r²SCAN is 7.72, the mean of the principal values 7.61, 7.61 and 7.92.", "Band gap in DD-r²SCANH, without spin–orbit coupling: 2.24 eV, direct, at Γ."]}, "run_times": {"this_calculation": ["r²SCAN DFPT permittivity and Born charges with their ground state (8 atoms, 5×5×5 k-mesh, 6×6×6 k-mesh for the field's response in a reduced basis): 29 s on 16 vCPUs (AMD EPYC).", "r²SCAN-based global hybrid single point with band energies (8 atoms, 75 k-points, bands at 3 k-points): 25 s on 16 vCPUs (AMD EPYC).", "Together these used 14 vCPU-minutes."]}}